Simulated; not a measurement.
{"step": "Si2Cl6* → SiCl2SiCl3* + Cl*", "face": "IrSi(011)", "about": "Part of a network of reactions for the thermal atomic layer deposition of IrSi on itself. The slab was cut from the crystal at rev-vdW-DF2's lattice (a = 5.556, b = 3.295, c = 6.265 Å), and is 7.4 Å thick, with its lowest 50% of atoms held and Si outermost. In rev-vdW-DF2 it had the lowest surface energy, by only 1 to 3%, of 38 endings of 9 low-index faces that aren't polar, each in its smallest cell, at chemical potentials midway between those of the film's equilibria with its two neighbouring solids. In rev-vdW-DF2's tests of this slab with Cl, CO and an adatom, a finer k-mesh than the energies' moved an energy of adsorption by up to 0.03 eV (1.6%), and more held layers by 0.07 eV (4.1%), where the percentages are of those energies' mean size.", "method": "Plane-wave PAW DFT in our DFT code. rev-vdW-DF2 made the structures and vibrations, from starts that learned potentials proposed, and r²SCAN+rVV10, optB88-vdW and RPBE are single points on those structures. optB88-vdW is close kin to rev-vdW-DF2, so their agreement shows little, and RPBE has no dispersion, so it binds large fragments too weakly. A star marks what is adsorbed. Each fragment is alone in its cell on a clean face, where a film that grows is crowded and rough. Energies are electronic, with no zero-point energy unless they say so. The slab is Ir48Si48, with its lowest 48 atoms held, in a cell of 1.57 nm² by 27.5 Å, with a dipole correction. Its k-mesh is 2×2 shifted for structures and 2×2 shifted for energies, which are extrapolated from a Gaussian smearing of 0.2 eV. Each energy had a search for lower electronic states. rev-vdW-DF2's also tested for a magnet, and the other methods have spin only where it found one. Wavenumbers are with the slab held still, so by the reduced mass the stretch of a bond to one of its atoms is too low, by up to about half where that atom is much the lighter. Reactants and products are each at their lowest found, and apart, from runs that aren't among those timed here. For a metal complex that any cycle doses, a whole silane, H2, O2, O3 and N2O, that is only among the forms in which it lands from the gas. Free molecules and solids were relaxed in rev-vdW-DF2 too, in cells and meshes of their own, and each method has one cutoff for them and the slab. Atoms count as bonded within 1.22 times the sum of their covalent radii plus 0.1 Å, and hollows of different stacking aren't told apart.", "search": "The learned potential PET-MAD began 18 scans and 40 guesses with the bonds half made, and refined the lowest, which it also tried at 24 other places. Another learned potential climbed from 32 copies of the lowest tops. DFT tried 4 of the lowest paths, and a lower one may exist. Moves between sites and conformers are taken to be faster than the step. One calculator jumped between all these structures, which is the likely cause of any warning on its trajectory's energy.", "known_errors": ["Against 15 barriers of small molecules on Ru, Rh, Ir and NiAl, derived from measurements (three are those of functionals that match molecular beams, one of them RPBE), the mean absolute error was 0.41 eV (46% of the mean size) in rev-vdW-DF2, 0.50 (55%) in r²SCAN+rVV10, 0.35 (39%) in optB88-vdW and 0.16 (18%) in RPBE. On average rev-vdW-DF2 put the 7 from the gas 0.56 eV (77%) too low, the 5 splittings on the surface 0.29 eV (31%) too low and the 3 recombinations 0.28 eV (22%) too high. In rev-vdW-DF2, 29 differences between them of over 0.2 eV (0.87 on average) were 58% off, and 86% had the right sign. So rev-vdW-DF2 missed our pass mark (0.2 eV and 25%, with differences under 50% off and 85% right in sign). RPBE met it. Trends between faces are barely tested. No measured case had a halogen, a precursor or a large ligand, or was on Mo or a silicide.", "A random 162 steps were searched again on PET-MAD alone, about three times as hard and from another seed. In rev-vdW-DF2 its top was over 0.1 eV lower (about 14% of a typical barrier) in 24, and that much higher in 11. Only 10 of the lower ones were converged saddles that lead to the products, and those were at most 0.5 eV lower.", "As a test of the program alone, VASP made r²SCAN+rVV10 single points on the same structures for 1099 steps of smaller fragments without spin. Its barriers differed from our DFT code's by a mean 0.004 eV (0.6% of their mean size), and by at most 0.03."], "outcome": "The top is a saddle that was converged on DFT's forces, with a negative curvature along its mode. DFT relaxations from its two sides gave the structures before and after it. Those could stop at 0.05 eV/Å, so either may be a shelf and no true minimum.", "top_above_the_reactants_eV": {"rev-vdW-DF2": 0.68, "r²SCAN+rVV10": 0.74, "optB88-vdW": 0.72, "RPBE": 1.11, "range": "0.43 eV, 53% of their mean size (0.06 eV without RPBE)"}, "top_above_the_free_molecule_eV": {"rev-vdW-DF2": 0.12, "r²SCAN+rVV10": 0.08, "optB88-vdW": 0.0, "RPBE": 1.51, "range": "1.51 eV, 353% of their mean size (0.12 eV without RPBE)", "signs": "too near zero to tell"}, "reaction_energy_eV": {"rev-vdW-DF2": -1.86, "r²SCAN+rVV10": -2.12, "optB88-vdW": -1.63, "RPBE": -1.2, "range": "0.92 eV, 54% of their mean size (0.49 eV without RPBE)", "signs": "agree"}, "rates": {"about": "By transition-state theory, at kT/h over the highest in free energy of the top and the two sides, with no tunnelling, diffusion or count of equivalent paths. Where two fragments meet, a constant is per site, and is to be multiplied by both coverages. The adsorbate's atoms vibrate harmonically on a rigid slab, with imaginary modes and those under 50 cm⁻¹ raised to that, which understates the entropy of what is loosely bound.", "°C": [200, 300, 400], "forward": {"rev-vdW-DF2_zero_point_change_to_the_top_eV": -0.03, "rev-vdW-DF2_prefactor_over_the_top_at_300_°C_per_s": "1.4e+12", "log10_rate_constant_per_s": {"rev-vdW-DF2": [5.2, 6.4, 7.3], "r²SCAN+rVV10": [4.5, 5.9, 6.8], "optB88-vdW": [4.8, 6.1, 7.0], "RPBE": [0.7, 2.7, 4.1], "range": [4.5, 3.7, 3.2], "range_without_RPBE": [0.7, 0.5, 0.5]}}, "backward": {"rev-vdW-DF2_zero_point_change_to_the_top_eV": 0.0, "rev-vdW-DF2_prefactor_over_the_top_at_300_°C_per_s": "5.1e+12", "log10_rate_constant_per_s": {"rev-vdW-DF2": [-14.4, -9.6, -6.3], "r²SCAN+rVV10": [-17.8, -12.5, -8.7], "optB88-vdW": [-12.3, -7.9, -4.9], "RPBE": [-11.9, -7.6, -4.6], "range": [5.9, 4.9, 4.1], "range_without_RPBE": [5.5, 4.6, 3.8]}}, "from_the_gas": {"about": "Of an ideal gas that is trapped at every collision, and then either leaves or takes this step, on 15 sites a nm².", "collisions_per_site_and_s_at_10_Pa": [4900.0, 4500.0, 4100.0], "log10_chance_per_collision": {"rev-vdW-DF2": [-6.4, -6.0, -5.7], "r²SCAN+rVV10": [-6.0, -5.7, -5.4], "optB88-vdW": [-5.1, -4.9, -4.8], "RPBE": [-21.2, -18.2, -16.1], "range": [16.1, 13.3, 11.3], "range_without_RPBE": [1.3, 1.1, 0.9]}}}, "in_rev-vdW-DF2": {"apart": {"Si2Cl6*": "no bond to the slab", "Cl*": "Cl to 1 Si", "SiCl2SiCl3*": "Cl to 1 Si (×2); Si to 2 Ir"}, "along_the_path": {"before": {"eV_against_the_top_on_the_structures_mesh": -0.65, "parting_Si2–Cl3_Å": 2.06, "bonded": "no bond to the slab"}, "top": {"eV_against_the_top_on_the_structures_mesh": 0.0, "parting_Si2–Cl3_Å": 2.25, "bonded": "Cl to 1 Si"}, "after": {"eV_against_the_top_on_the_structures_mesh": -1.63, "parting_Si2–Cl3_Å": 4.47, "bonded": "Si to 1 Si; Cl to 1 Si (×2)"}}, "at_the_top": {"bonds_to_the_slab_Å": {"Cl3–Si(s)": [2.39]}, "own_bonds_Å": {"Cl1–Si2": 2.1, "Si2–Cl3": 2.25, "Si2–Cl4": 2.09, "Si2–Si5": 2.39, "Si5–Cl6": 2.05, "Si5–Cl7": 2.06, "Si5–Cl8": 2.05}, "bader_charge_e": -0.31, "bader_charges_e": {"Cl1": -0.7, "Si2": 1.79, "Cl3": -0.68, "Cl4": -0.7, "Si5": 2.15, "Cl6": -0.71, "Cl7": -0.73, "Cl8": -0.73}, "work_function_eV": {"clean": 4.95, "with_it": 5.09}, "largest_move_of_a_slab_atom_Å": 0.19, "wavenumbers_cm-1": "92i 14 20 31 35 45 56 80 91 97 122 130 164 172 179 211 235 261 354 433 460 527 553 561", "structure_Å": "Cl1 0.00 0.00 4.94; Si2 0.78 0.09 2.99; Cl3 -0.69 -1.49 2.34; Cl4 0.30 2.08 2.58; Si5 2.92 -0.87 3.47; Cl6 3.34 -0.94 5.48; Cl7 2.81 -2.79 2.76; Cl8 4.46 0.14 2.56; Si(s) -0.63 -2.09 0.03"}}, "notes": ["Si2Cl6* is taken as it lands from the gas, with no full bond from its Si to the slab. A form with one may be much lower, and may be the one in which it lands on another face.", "In RPBE the reactant lies above the free molecule at this structure, so that method's rates here mean little."], "run_times": ["a search for a fragment's poses with the learned potential PET-MAD (104 atoms): 406 s on 16 vCPUs (AMD EPYC).", "a search for a step's saddles with the learned potential PET-MAD (104 atoms): 1,311 s on 16 vCPUs (AMD EPYC).", "rev-vdW-DF2 search for a saddle and its ends in our DFT code, with the learned potential PET-MAD choosing the steps, 2 runs (104 atoms): 868 to 1,235 s each on 16 vCPUs (AMD EPYC, Intel Xeon).", "rev-vdW-DF2 relaxation of a slab in our DFT code (96 atoms): 55 s on 16 vCPUs (AMD EPYC).", "rev-vdW-DF2 single point on a slab in our DFT code, with a search for lower electronic states, 3 runs (96 to 104 atoms): 26 to 368 s each on 16 vCPUs (AMD EPYC).", "r²SCAN+rVV10 single point on a slab in our DFT code, with a search for lower electronic states, 2 runs (96 to 104 atoms): 161 to 556 s each on 16 vCPUs (AMD EPYC, Intel Xeon).", "optB88-vdW single point on a slab in our DFT code, with a search for lower electronic states, 2 runs (96 to 104 atoms): 31 to 50 s each on 16 vCPUs (AMD EPYC).", "RPBE single point on a slab in our DFT code, with a search for lower electronic states, 2 runs (96 to 104 atoms): 26 to 39 s each on 16 vCPUs (AMD EPYC, Intel Xeon).", "searches for saddles and their ends with a learned potential, and not DFT (104 atoms): 6 s on one shared H100.", "rev-vdW-DF2 force constants of an adsorbate by finite differences in our DFT code, 2 runs (104 atoms): 494 to 767 s each on 16 vCPUs (AMD EPYC, Intel Xeon)."]}